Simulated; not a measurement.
{"conductor": "MoSi2 (C11b)", "fault": "Mo-rich antiphase boundary on (0 0 1), with the vector 1/3[0 0 -1]", "series": ["Planar faults in MoSi2 (C11b)", "The transition-metal-rich antiphase boundary on (0 0 1), with the vector 1/3[0 0 -1], in C11b conductors"], "method_of_the_energies": "Plane-wave PAW DFT in our DFT code, at 0 K, without vibrations or spin–orbit coupling. The periodic cell has 38 atoms, and two faults about 25 Å apart, which an inversion makes alike. r²SCAN relaxed its atoms (to 0.015 eV/Å, on a coarser mesh, and without the program's test for saddles) and its third vector. The energies are single points on a mesh of 578 k-points in the whole zone, in a single layer along the normal, with a Gaussian smearing of 0.15 eV extrapolated to none, and with the search for lower electronic states on. Those in PBEsol and RPBE are on r²SCAN's structures, scaled evenly to each method's own bulk volume. The plane waves fade out smoothly around 450 eV in r²SCAN, 450 eV in PBEsol and 450 eV in RPBE. The fault's energy is the excess over the perfect crystal, on the same k-points in the plane, so that much of their error cancels. This fault is off the crystal's composition, so its energy depends on the chemical potential of Si. It's given at that of elemental Si, the highest possible, at which the compound needn't be stable. It falls by 3.12 J/m² for each eV by which that potential is lower.", "method_of_the_resistance": "Landauer transmission at zero bias between two semi-infinite perfect crystals, from plane-wave PAW DFT in our DFT code, in r²SCAN, PBEsol and LAK (the meta-GGA of Lebeda, Aschebrock and Kümmel), all on one structure. The junction's potential comes from a slab of 58 atoms, with about 25 Å or more of each crystal, k-points that span 38 Å or more, a Gaussian smearing of 0.1 eV and no search for lower electronic states. The program then solved that slab again with Fermi–Dirac occupations at 300 K, on k-points that it chose for an error of 2% in the resistance (2116 inequivalent ones in r²SCAN, where the table of runs counts the first run's). Each crystal's potential comes from a bulk run of its own. The plane waves fade out smoothly around 450 eV in r²SCAN, 300 eV in PBEsol and 570 eV in LAK. The conductance per area, G, is averaged over the electrons' energies at 300 K, with the atoms at rest, and is summed over 1,154 inequivalent k-points in r²SCAN, which the program refined. With G₁ and G₂ the perfect crystals' ballistic conductances, the specific resistance is 1/G − (1/G₁ + 1/G₂)/2, a formula that takes the arriving electrons' directions to be randomised. 1 fΩ m² is 10⁻¹⁵ Ω m². The junction is one fault of the periodic cell, cut midway to the next on each side, and not relaxed again.", "structure_found_by": "The crystal above a plane was moved by the vector, which has a part along the normal, so that atomic layers are missing or doubled there. The plane's place was chosen to leave it Mo-rich. r²SCAN relaxed that from a shaken start, in its smallest repeat. So it's the sharp fault, with no search for a wider or rebuilt one.", "tests": "For four faults in Cu, Ru and NiAl, a cell about 1.5 times as long, on finer meshes, changed the energy by under 1% and the resistance by under 3%. On 15 ordered grain boundaries in 11 conductors, 25 Å of each crystal in the slab changed the resistance by at most 0.5%. As a second code, SIESTA with TBtrans repeated 21 of our smaller general boundaries and faults in PBEsol, on the same structures and by the same formula. Of those, 9 had guests, and all were drawn at random. Our DFT code's whole resistance differed from SIESTA's by a median 0.9%, and by at most 19%.", "lab_check": "We found no usable measurement of the resistance of a boundary or fault in such a compound. On elemental metals' clean boundaries this method missed its lab check, as in earlier studies, since real polycrystals resisted up to several times as much. These energies haven't been compared with measurements.", "geometry": {"r²SCAN_lattice_constants_A": [3.202, 3.202, 7.818], "further_slide_as_it_relaxed_A": 0.0, "Si_atoms_beyond_the_formula's_per_nm2": -19.5}, "doubts": ["Some of these results are doubtful; see the notes after them."], "energy_at_the_chemical_potential_of_elemental_Si_J_m2": {"r²SCAN": 2.133, "PBEsol": 2.744, "RPBE": 2.008}, "resistance": {"r²SCAN": {"specific_resistance_fOhm_m2": 16.4, "conductance_per_fOhm_m2": 0.0403, "perfect_crystal's_ballistic_conductance_per_fOhm_m2": 0.12, "percent_of_channels_reflected": 66.3, "program's_estimate_of_the_k_sum's_error_in_the_conductance_percent": 1.4}, "PBEsol": {"specific_resistance_fOhm_m2": 15.6, "conductance_per_fOhm_m2": 0.04396, "perfect_crystal's_ballistic_conductance_per_fOhm_m2": 0.139, "percent_of_channels_reflected": 68.4, "program's_estimate_of_the_k_sum's_error_in_the_conductance_percent": 1.5}, "LAK": {"specific_resistance_fOhm_m2": 19.2, "conductance_per_fOhm_m2": 0.03459, "perfect_crystal's_ballistic_conductance_per_fOhm_m2": 0.103, "percent_of_channels_reflected": 66.5, "program's_estimate_of_the_k_sum's_error_in_the_conductance_percent": 1.4}}, "its_range_across_methods_as_percent_of_their_mean": 21.5, "resistivity_that_one_such_fault_across_a_line_every_10_nm_would_add_uOhm_cm": {"r²SCAN": 164, "PBEsol": 156, "LAK": 192}, "copper_by_the_same_methods": {"of": "the mean of six asymmetric high-angle grain boundaries", "specific_resistance_fOhm_m2": {"r²SCAN": 0.185, "PBEsol": 0.184, "LAK": 0.19}, "this_one's_over_that": {"r²SCAN": 89, "PBEsol": 85, "LAK": 100}}, "the_fault": {"about": "In r²SCAN, against the perfect crystal with as many atoms, so that the excess volume and the changes in pairs include the change of composition. An atom is disturbed if its dozen or so nearest neighbours lie, as a root mean square, over 0.26 Å from their places on either side, where one of the wrong element counts as missing.", "repeat's_area_A2": 10.2, "excess_volume_A3_per_A2": 0.32, "disturbed_atoms_per_nm2": 39.0, "thickness_of_their_layer_A": 4.1, "change_in_pairs_within_2.92_A_per_nm2": {"Si–Si": -26.0, "Si–Mo": -13.0, "Mo–Mo": 39.0}, "shortest_distances_A": {"Si–Si": {"here": 2.57, "in_the_bulk": 2.58}, "Si–Mo": {"here": 2.57, "in_the_bulk": 2.6}, "Mo–Mo": {"here": 2.82, "in_the_bulk": 3.2}}, "roomiest_hole's_distance_to_its_atoms_A": {"here": 1.81, "in_the_bulk": 1.73}}, "structure": {"repeat_in_the_plane_A": [[3.2018, 0.0, 0.0], [0.0, 3.2018, 0.0]], "lower_crystal": {"fills_the_heights_below_A": -0.644, "vectors_A": [[0.0, 3.2018, 0.0], [-3.2018, 0.0, 0.0], [1.6009, -1.6009, 3.9091]], "atoms_A": [["Mo", 0.0, 0.0, 0.0], ["Si", 0.0, 0.0, 2.621], ["Si", 0.0, 0.0, 5.197]]}, "atoms_between_A": [["Mo", 0.0, 0.0, 0.0], ["Si", 1.601, 1.601, 1.288], ["Si", 0.0, 0.0, 2.624], ["Mo", 1.601, 1.601, 3.909], ["Si", 0.0, -0.001, 5.2], ["Si", 1.602, 1.6, 6.54], ["Mo", 0.001, 0.0, 7.82], ["Si", 1.601, 1.6, 9.123], ["Si", 0.001, 0.0, 10.484], ["Mo", 1.601, 1.601, 11.699], ["Mo", 0.0, -0.001, 13.377], ["Si", 1.602, 1.6, 14.592], ["Si", 0.0, 0.0, 15.953], ["Mo", 1.602, 1.601, 17.256], ["Si", 0.0, 0.0, 18.537], ["Si", 1.601, 1.601, 19.876], ["Mo", 0.0, 0.0, 21.167], ["Si", 1.601, 1.601, 22.452], ["Si", 0.0, 0.0, 23.788], ["Mo", 1.601, 1.601, 25.076]], "upper_crystal": {"fills_the_heights_above_A": 25.72, "vectors_A": [[0.0, 3.2018, 0.0], [-3.2018, 0.0, 0.0], [1.6009, -1.6009, 3.9091]], "atoms_A": [["Mo", 1.601, 1.601, 25.076], ["Si", 1.601, 1.601, 27.697], ["Si", 1.601, 1.601, 30.272]]}}, "notes_on_the_results": {"doubts": ["In r²SCAN, PBEsol and LAK: a crystal has few channels. "]}, "run_times": ["r²SCAN relaxation of the bulk, in our DFT code (3 atoms): 53 s on 16 vCPUs (AMD EPYC).", "r²SCAN relaxation of the faulted cell, in our DFT code (38 atoms): 9 s on one H200.", "r²SCAN single points of the grains' perfect crystals, in our DFT code, 2 runs (3 atoms): 9 to 19 s each on one H200.", "r²SCAN single point of the bicrystal, in our DFT code (38 atoms): 25 s on one H200.", "PBEsol relaxation of the bulk, in our DFT code (3 atoms): 36 s on 16 vCPUs (AMD EPYC).", "PBEsol single point of the bicrystal, in our DFT code (38 atoms): 18 s on one H100.", "PBEsol single points of the grains' perfect crystals, in our DFT code (3 atoms): 19 s on one H200.", "RPBE relaxation of the bulk, in our DFT code (3 atoms): 35 s on 16 vCPUs (AMD EPYC).", "RPBE single point of the bicrystal, in our DFT code (38 atoms): 23 s on one H200.", "RPBE single points of the grains' perfect crystals, in our DFT code (3 atoms): 18 s on one H200.", "r²SCAN relaxation of the bulk, in our DFT code (2 atoms): 6 s on one H200.", "r²SCAN single point of elemental Si, in our DFT code (2 atoms): 7 s on one H100.", "PBEsol relaxation of the bulk, in our DFT code (2 atoms): 7 s on one H200.", "PBEsol single point of elemental Si, in our DFT code (2 atoms): 8 s on one H200.", "RPBE relaxation of the bulk, in our DFT code (2 atoms): 6 s on one H200.", "RPBE single point of elemental Si, in our DFT code (2 atoms): 7 s on one H200.", "r²SCAN transmission in our DFT code (58 atoms): 408 s on one H200.", "PBEsol transmission in our DFT code (58 atoms): 79 s on one H100.", "LAK transmission in our DFT code (58 atoms): 279 s on one H200."]}